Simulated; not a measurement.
{"formula": "NiV4S8", "space_group": "C2/m", "property": "shifts of the vibrations at Γ with pressure", "method": {"name": "harmonic modes at Γ, from force constants by displacements in r²SCAN, in cells with 1% less and more volume, with the shape and atoms relaxed, in the same magnetic order", "program": "The DFT code, with our own scripts for the modes and their slopes", "known_error": "We haven't tested a magnet's slopes against measurement, but in 14 insulators without moments, half of 62 measured slopes, all under 10 cm⁻¹ per GPa, were met within 0.4."}, "notes": ["A Grüneisen parameter is −d ln ν/d ln V, and a slope is that times the frequency over the bulk modulus, both at zero pressure and 0 K.", "A line whose frequency is imaginary or zero is given no shift.", "In our tests, two codes' Grüneisen parameters differed by up to 0.15 for lines above 170 cm⁻¹, and mostly by up to 0.4 for those from 90 to 150, and none under 90 was compared. For a line near 90 cm⁻¹ that pressure softens fast, they were −5.9 and −4.4.", "Polar modes are taken at their transverse frequencies.", "The magnetic order lowers the symmetry, and so splits some lines. Their means are given.", "The cell's angles change too, so the axes' changes needn't add up to the volume's.", "A negative frequency is an imaginary one.", "Wavevectors q are in the reciprocal axes of the conventional cell.", "The remaining notes are on the crystal's structure and ground state.", "r²SCAN's large moments can open a gap in a chalcogenide or pnictide of Fe, Co or Ni that is really a metal, as FeSe is, though a real gap may also be over twice as wide.", "r²SCAN can choose the wrong magnetic order, or give one to a crystal that really has none."], "caution": "Some of these results are doubtful; see the notes after them.", "structure": {"cell": {"a": 11.195, "b": 6.789, "c": 7.993, "beta": 133.49}, "sites": [["Ni", "2a", 0, 0, 0], ["V", "4h", 0, 0.2805, 0.5], ["V", "4i", 0.2762, 0, 0.0391], ["S", "4i", 0.0136, 0, 0.318], ["S", "4i", 0.4415, 0, 0.6581], ["S", "8j", 0.2093, 0.2474, 0.1684]], "relaxed_in": "r²SCAN", "starting_structure": "a calculated one from the Materials Project"}, "values": {"highest_mode_slope_cm-1_per_GPa": null, "highest_mode_gruneisen_parameter": null, "least_gruneisen_parameter_of_modes_from_50_cm-1": null, "modes": [{"frequency_cm-1": -245, "symmetry": "Bg", "allowed_in": "Raman", "gruneisen_parameter": null, "slope_cm-1_per_GPa": null, "kinetic_energy_and_motion": "V 74%, S 26%"}, {"frequency_cm-1": 121, "symmetry": "Ag", "allowed_in": "Raman", "gruneisen_parameter": null, "slope_cm-1_per_GPa": null, "kinetic_energy_and_motion": "V 70%, S 30%"}, {"frequency_cm-1": 136, "symmetry": "Bu", "allowed_in": "infrared", "gruneisen_parameter": null, "slope_cm-1_per_GPa": null, "kinetic_energy_and_motion": "Ni 72%, V 18%"}, {"frequency_cm-1": 144, "symmetry": "Au", "allowed_in": "infrared", "gruneisen_parameter": null, "slope_cm-1_per_GPa": null, "kinetic_energy_and_motion": "Ni 55%, V 25%, S 20%"}, {"frequency_cm-1": 145, "symmetry": "Bg", "allowed_in": "Raman", "gruneisen_parameter": null, "slope_cm-1_per_GPa": null, "kinetic_energy_and_motion": "V 63%, S 37%"}, {"frequency_cm-1": 155, "symmetry": "Bu", "allowed_in": "infrared", "gruneisen_parameter": null, "slope_cm-1_per_GPa": null, "kinetic_energy_and_motion": "V 61%, S 20%, Ni 19%"}, {"frequency_cm-1": 162, "symmetry": "Ag", "allowed_in": "Raman", "gruneisen_parameter": null, "slope_cm-1_per_GPa": null, "kinetic_energy_and_motion": "V 64%, S 36%"}, {"frequency_cm-1": 166, "symmetry": "Au", "allowed_in": "infrared", "gruneisen_parameter": null, "slope_cm-1_per_GPa": null, "kinetic_energy_and_motion": "V 65%, Ni 23%"}, {"frequency_cm-1": 166, "symmetry": "Bu", "allowed_in": "infrared", "gruneisen_parameter": null, "slope_cm-1_per_GPa": null, "kinetic_energy_and_motion": "Ni 70%, V 15%"}, {"frequency_cm-1": 176, "symmetry": "Bg", "allowed_in": "Raman", "gruneisen_parameter": null, "slope_cm-1_per_GPa": null, "kinetic_energy_and_motion": "V 69%, S 31%"}, {"frequency_cm-1": 215, "symmetry": "Bu", "allowed_in": "infrared", "gruneisen_parameter": null, "slope_cm-1_per_GPa": null, "kinetic_energy_and_motion": "S 55%, V 43%"}, {"frequency_cm-1": 216, "symmetry": "Ag", "allowed_in": "Raman", "gruneisen_parameter": null, "slope_cm-1_per_GPa": null, "kinetic_energy_and_motion": "S 75%, V 25%"}, {"frequency_cm-1": 249, "symmetry": "Bu", "allowed_in": "infrared", "gruneisen_parameter": null, "slope_cm-1_per_GPa": null, "kinetic_energy_and_motion": "S 79%, V 17%"}, {"frequency_cm-1": 249, "symmetry": "Bg", "allowed_in": "Raman", "gruneisen_parameter": null, "slope_cm-1_per_GPa": null, "kinetic_energy_and_motion": "S 81%, V 19%; stretches V–S"}, {"frequency_cm-1": 255, "symmetry": "Bg", "allowed_in": "Raman", "gruneisen_parameter": null, "slope_cm-1_per_GPa": null, "kinetic_energy_and_motion": "S 91%; stretches V–S"}, {"frequency_cm-1": 256, "symmetry": "Au", "allowed_in": "infrared", "gruneisen_parameter": null, "slope_cm-1_per_GPa": null, "kinetic_energy_and_motion": "S 99%"}, {"frequency_cm-1": 262, "symmetry": "Ag", "allowed_in": "Raman", "gruneisen_parameter": null, "slope_cm-1_per_GPa": null, "kinetic_energy_and_motion": "S 78%, V 22%; stretches V–S"}, {"frequency_cm-1": 263, "symmetry": "Au", "allowed_in": "infrared", "gruneisen_parameter": null, "slope_cm-1_per_GPa": null, "kinetic_energy_and_motion": "S 85%"}, {"frequency_cm-1": 264, "symmetry": "Bu", "allowed_in": "infrared", "gruneisen_parameter": null, "slope_cm-1_per_GPa": null, "kinetic_energy_and_motion": "S 93%"}, {"frequency_cm-1": 265, "symmetry": "Ag", "allowed_in": "Raman", "gruneisen_parameter": null, "slope_cm-1_per_GPa": null, "kinetic_energy_and_motion": "S 95%"}, {"frequency_cm-1": 268, "symmetry": "Bg", "allowed_in": "Raman", "gruneisen_parameter": null, "slope_cm-1_per_GPa": null, "kinetic_energy_and_motion": "S 94%"}, {"frequency_cm-1": 274, "symmetry": "Ag", "allowed_in": "Raman", "gruneisen_parameter": null, "slope_cm-1_per_GPa": null, "kinetic_energy_and_motion": "S 52%, V 48%; stretches V–S"}, {"frequency_cm-1": 275, "symmetry": "Bu", "allowed_in": "infrared", "gruneisen_parameter": null, "slope_cm-1_per_GPa": null, "kinetic_energy_and_motion": "S 55%, V 40%; stretches V–S"}, {"frequency_cm-1": 276, "symmetry": "Au", "allowed_in": "infrared", "gruneisen_parameter": null, "slope_cm-1_per_GPa": null, "kinetic_energy_and_motion": "S 68%, V 28%; stretches V–S"}, {"frequency_cm-1": 297, "symmetry": "Au", "allowed_in": "infrared", "gruneisen_parameter": null, "slope_cm-1_per_GPa": null, "kinetic_energy_and_motion": "S 77%, V 21%; stretches V–S"}, {"frequency_cm-1": 315, "symmetry": "Ag", "allowed_in": "Raman", "gruneisen_parameter": null, "slope_cm-1_per_GPa": null, "kinetic_energy_and_motion": "S 92%; stretches V–S"}, {"frequency_cm-1": 317, "symmetry": "Bg", "allowed_in": "Raman", "gruneisen_parameter": null, "slope_cm-1_per_GPa": null, "kinetic_energy_and_motion": "S 80%, V 20%; stretches V–S"}, {"frequency_cm-1": 323, "symmetry": "Bu", "allowed_in": "infrared", "gruneisen_parameter": null, "slope_cm-1_per_GPa": null, "kinetic_energy_and_motion": "S 81%, V 18%; stretches V–S"}, {"frequency_cm-1": 335, "symmetry": "Ag", "allowed_in": "Raman", "gruneisen_parameter": null, "slope_cm-1_per_GPa": null, "kinetic_energy_and_motion": "S 92%; stretches V–S"}, {"frequency_cm-1": 335, "symmetry": "Bu", "allowed_in": "infrared", "gruneisen_parameter": null, "slope_cm-1_per_GPa": null, "kinetic_energy_and_motion": "S 82%, V 17%; stretches V–S"}, {"frequency_cm-1": 341, "symmetry": "Au", "allowed_in": "infrared", "gruneisen_parameter": null, "slope_cm-1_per_GPa": null, "kinetic_energy_and_motion": "S 88%; stretches V–S"}, {"frequency_cm-1": 346, "symmetry": "Ag", "allowed_in": "Raman", "gruneisen_parameter": null, "slope_cm-1_per_GPa": null, "kinetic_energy_and_motion": "S 91%"}, {"frequency_cm-1": 353, "symmetry": "Bg", "allowed_in": "Raman", "gruneisen_parameter": null, "slope_cm-1_per_GPa": null, "kinetic_energy_and_motion": "S 61%, V 39%; stretches V–S"}, {"frequency_cm-1": 358, "symmetry": "Bu", "allowed_in": "infrared", "gruneisen_parameter": null, "slope_cm-1_per_GPa": null, "kinetic_energy_and_motion": "S 55%, V 44%; stretches V–S"}, {"frequency_cm-1": 408, "symmetry": "Ag", "allowed_in": "Raman", "gruneisen_parameter": null, "slope_cm-1_per_GPa": null, "kinetic_energy_and_motion": "S 59%, V 41%; stretches V–S"}, {"frequency_cm-1": 432, "symmetry": "Bu", "allowed_in": "infrared", "gruneisen_parameter": null, "slope_cm-1_per_GPa": null, "kinetic_energy_and_motion": "S 57%, V 43%; stretches V–S"}], "bulk_modulus_GPa": 65, "percent_change_of_axes_for_1_percent_of_volume": {"a": 0.49, "b": 0.27, "c": 0.36}}, "ground_state": {"method": "r²SCAN", "program": "dft", "energy_above_hull_meV_per_atom": 22, "magnetic_order": "antiferromagnetic"}, "notes_on_the_results": {"notes": ["In frozen waves, with the same functional and other k-points, the mode nearest to the one at 245i cm⁻¹ lies at 286i, so that frequency is doubtful.", "An imaginary frequency means that in r²SCAN the crystal would distort along that vibration. Moving the atoms along the vibration at 245i cm⁻¹ would lower the space group to P-1.", "No shift counts as a value, since the structure is unstable as calculated.", "Its harmonic spectrum, by frozen waves, has a mode of 293i cm⁻¹ at q = (1, 0, 1/2), so the crystal may distort at 0 K, and all of this is for the undistorted structure. In a magnet with a gap, an imaginary mode of over half the spectrum's highest frequency may mean that the electrons' calculated state is itself unstable, or nearly so, to another order of charges or orbitals. Its size may then be far off, and it needn't show that the real crystal distorts.", "The remaining notes are on the crystal's structure and ground state.", "In its magnetic order, a distortion shifts atoms by up to 0.03 Å, which is averaged out in the structure that is given."]}, "run_times": {"this_property": ["r²SCAN relaxation in a fixed cell, 7 runs (26 atoms, 96 k-points, spin-polarised): from 59 s (2 steps) to 2.0 min (6 steps) on 16 vCPUs (AMD EPYC), summing to 11 min.", "r²SCAN finite-difference Γ-point phonons with their ground state, 3 runs (26 atoms, 96 k-points, spin-polarised): 31 min to 2.1 h each on 16 vCPUs, summing to 3.6 h.", "Together these used 61 vCPU-hours."]}}